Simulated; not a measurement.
{"formula": "HfZrC2", "space_group": "R-3m", "property": "relaxed structure and formation energy", "method": {"name": "r²SCAN", "program": "dft", "known_error": "On alloys and other crystals with few anions or none in our tests, it missed measured formation enthalpies by 0.05 eV per atom and volumes by 1.5% on average. Its competing phases and elements may have used any of our builds. Put on one zero, their energies agreed within 0.13 meV per atom in nine of ten, but about one magnetic run in fifty ended in another state."}, "notes": ["A learned potential took the relaxation's first steps, and DFT finished it. No distortion of lower symmetry was looked for, except any that an order of spins or orbitals brings, so the crystal may be unstable against one.", "The values with spin–orbit coupling rest on a further run, with no atom moved. All the others leave it out.", "The hull is built from a list of measured and predicted phases of these elements, in the same method. Most of those were relaxed by a learned potential and then loosely by DFT, which in a few left the potential's cell as it was.", "In our tests the cohesive energies of 22 transition metals missed by 0.4 eV per atom on average, and a compound carries its elements' errors in proportion.", "The states at the Fermi level are averaged over about 0.1 eV.", "The formation energy is relative to hcp Hf, ω-Zr (lower in r²SCAN than its usual form) and graphite."], "values": {"formation_energy_eV_per_atom": -1.042, "energy_above_hull_meV_per_atom": 2, "cohesive_energy_eV_per_atom": 7.86, "band_gap_eV": 0.0, "states_at_fermi_level_per_eV_per_atom": 0.12, "unenhanced_sommerfeld_coefficient_mJ_per_K2_per_mol_of_atoms": 0.29, "density_g_per_cm3": 9.54, "volume_Å3_per_atom": 12.78, "magnetic_order": "none", "formation_energy_with_spin_orbit_eV_per_atom": -1.042, "band_gap_with_spin_orbit_eV": 0.0, "states_at_fermi_level_with_spin_orbit_per_eV_per_atom": 0.13, "dimensions_of_bonding": 3, "is_polar": false, "nearest_neighbours_Å": {"Hf–C": 2.33, "Zr–C": 2.35}, "neighbours": {"Hf": "6 C at 2.33 Å, 6 Hf at 3.31 Å and 6 Zr at 3.31 Å [HfC₆ octahedron]", "Zr": "6 C at 2.35 Å, 6 Zr at 3.31 Å and 6 Hf at 3.31 Å [ZrC₆ octahedron]", "C": "3 Hf at 2.33 Å and 3 Zr at 2.35 Å"}, "lowest_mixture_of_other_formulas": [{"formula": "HfC", "space_group": "Fm-3m", "share_of_atoms": 0.5, "formation_energy_eV_per_atom": -1.086, "structure_is_from": "the Materials Project"}, {"formula": "ZrC", "space_group": "Fm-3m", "share_of_atoms": 0.5, "formation_energy_eV_per_atom": -1.003, "structure_is_from": "the Materials Project"}], "energy_above_that_mixture_meV_per_atom": 2}, "structure": {"cell": {"a": 3.306, "c": 16.198}, "sites": [["Hf", "3a", 0, 0, 0], ["Zr", "3b", 0, 0, 0.5], ["C", "6c", 0, 0, 0.2513]], "relaxed_in": "r²SCAN", "before_relaxation": {"source": "a calculated one from the Alexandria database", "space_group": "R-3m", "cell": {"a": 3.315, "c": 16.223}, "sites": [["Hf", "3a", 0, 0, 0], ["Zr", "3b", 0, 0, 0.5], ["C", "6c", 0, 0, 0.2515]]}}, "notes_on_the_results": {"notes": ["Through its 6 C, Hf shares edges with 6 Hf and 6 Zr, and corners with 6 Zr. Through its 6 C, Zr shares edges with 6 Hf and 6 Zr, and corners with 6 Hf.", "Another structure of this formula, one from the Materials Project in space group P4/mmm, lies 3 meV per atom above the crystal, which counts as a tie, and has nearly the same volume.", "No lower state came from starting with parallel spins.", "Its electrons could fill whole bands, but these overlap the next by at least 1.38 eV."]}, "run_times": {"relaxation_and_ground_state": ["The learned potential PET-MAD, first guess at the structure, which DFT may not use (4 atoms): 10 s on 4 vCPUs (AMD EPYC).", "r²SCAN single point, 4 runs (4 atoms): from 5 s (784 k-points, light settings) to 6 s (784 k-points, spin-polarised, light settings) on 4 vCPUs (AMD EPYC), summing to 23 s.", "r²SCAN relaxation (4 atoms, 864 k-points, 5 steps): 10 s on 4 vCPUs (AMD EPYC).", "r²SCAN relaxation (4 atoms, 4,000 k-points, 5 steps): 11 s on 16 vCPUs (AMD EPYC).", "r²SCAN single point with band energies (4 atoms, 864 k-points, bands at 396 k-points): 8 s on 4 vCPUs (AMD EPYC).", "r²SCAN single point with density of states (4 atoms, 2,916 k-points): 11 s on 4 vCPUs (AMD EPYC).", "r²SCAN+SOC single point with density of states (4 atoms, 2,916 k-points): 13 s on 16 vCPUs (AMD EPYC).", "Together these used 11 vCPU-minutes."]}}